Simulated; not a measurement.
{"formula": "V2CrMn", "space_group": "P4/mmm", "property": "magnetic moments under pressure", "method": {"name": "r²SCAN, from cells of slightly less and more volume with the shape and atoms relaxed, at 0 K", "program": "dft", "known_error": "In our tests of r²SCAN on three strongly magnetic metals, the net moment's fall with pressure was within 12% of the measured one in two of them, but three times too small in YFe₂, and in 29 crystals whose d ln m/d ln V was 1 or more, another meta-GGA found no magnetic order in half, and typically differed by a factor of two in the rest."}, "notes": ["r²SCAN can give V, Cr or Mn moments that are too large, or that the real metal lacks, and may then make it far too soft. In one test, on ten metals in which a third or more of the atoms were of those elements and had at least 1 μB, three bulk moduli were 24 to 43% below the measured ones, and the rest within 18%.", "The remaining notes are on the crystal's structure and ground state.", "r²SCAN puts the magnetic metals Cr, Fe and Co too low in energy beside many of their compounds, so one that has been made can seem unstable, most of all where that element is among its competing phases.", "r²SCAN can give a metal moments that are too large, or that the real one lacks, and can choose the wrong order."], "caution": "Some of these results are doubtful; see the notes after them.", "values": {"log_moment_slope_with_log_volume": 3.51, "hydrostatic_bulk_modulus_GPa": 104}, "structure": {"cell": {"a": 2.942, "c": 5.872}, "sites": [["V", "2g", 0, 0, 0.2493], ["Cr", "1c", 0.5, 0.5, 0], ["Mn", "1d", 0.5, 0.5, 0.5]], "relaxed_in": "r²SCAN", "starting_structure": "a calculated one from the Open Quantum Materials Database"}, "ground_state": {"method": "r²SCAN", "program": "dft", "energy_above_hull_meV_per_atom": 6, "magnetic_order": "ferrimagnetic"}, "notes_on_the_results": {"notes": ["With 2% less and more volume (steps of 0.02 in ln V), and the shape and atoms relaxed, in the same magnetic order, the pressure changes by +2.24 and −1.92 GPa, which is a bulk modulus of 104 GPa. Each 1% of volume changes a by 0.35% and c by 0.30%.", "The integral of the spin density's size, which is 1.87 μB per atom, changes by −7.15% when squeezed and by +6.88% when stretched, so d ln m/d ln V is 3.51. The net moment changes by −0.028 and +0.036 μB per formula unit.", "Its elastic constants didn't settle whether the structure is mechanically stable, and these results are for it with its symmetry kept.", "The remaining notes are on the crystal's structure and ground state.", "The crystal lies 6 meV per atom above another structure of this formula, one from the Materials Project in space group Fm-3m."]}, "run_times": {"this_property": ["r²SCAN relaxation in a fixed cell, 7 runs (4 atoms, 4,096 k-points, spin-polarised): from 11 s (1 step) to 26 s (3 steps) on 16 vCPUs (Intel Xeon), summing to 2.6 min."]}}